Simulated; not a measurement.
{"formula": "SrZrTiIr2", "space_group": "I-4m2", "property": "electric field gradients and quadrupole couplings", "method": {"name": "r²SCAN", "program": "dft", "known_error": "These runs use's own PAW data, which differ from the ground state's."}, "notes": ["The gradients are for atoms at rest. Vzz is the tensor's principal value of largest size. A coupling is the size of eQVzz/h, for the isotope's tabulated quadrupole moment Q (Stone, IAEA, INDC(NDS)-0833, 2021).", "Spin–orbit coupling is left out, which can move the gradients at and beside Ir. In our tests it moved some heavy elements' by next to nothing, and Bi's in Bi₂Se₃ by over half."], "caution": "Some of these results are doubtful; see the notes after them.", "structure": {"cell": {"a": 4.421, "c": 11.096}, "sites": [["Sr", "2a", 0, 0, 0], ["Zr", "2c", 0, 0.5, 0.25], ["Ti", "2d", 0, 0.5, 0.75], ["Ir", "4e", 0, 0, 0.3802]], "relaxed_in": "r²SCAN", "starting_structure": "a calculated one from the Alexandria database"}, "values": {"sites": {"Sr": {"Vzz_1e21_V_per_m2": 3.96, "asymmetry": 0.0, "isotope": "87Sr", "quadrupole_coupling_size_MHz": 29.2, "highest_NQR_line_MHz": 4.87}, "Zr": {"Vzz_1e21_V_per_m2": 9.87, "asymmetry": 0.0, "isotope": "91Zr", "quadrupole_coupling_size_MHz": 42.0, "highest_NQR_line_MHz": 12.6}, "Ti": {"Vzz_1e21_V_per_m2": 3.66, "asymmetry": 0.0, "isotope": "49Ti", "quadrupole_coupling_size_MHz": 21.8, "highest_NQR_line_MHz": 4.68}, "Ir": {"Vzz_1e21_V_per_m2": -30.9, "asymmetry": 0.18, "Vzz_axis": "along c (towards a neighbouring Ir)", "isotope": "191Ir", "quadrupole_coupling_size_MHz": 611, "highest_NQR_line_MHz": 307}}}, "ground_state": {"method": "r²SCAN", "program": "dft", "energy_above_hull_meV_per_atom": 87, "magnetic_order": "none"}, "notes_on_the_results": {"notes": ["By Löwdin's projections in the DFT code, Ir's d orbitals hold 8.05 electrons, and dxy + dx²−y² − (dxz + dyz)/2 − dz² is +0.06, with z along the axis of Vzz. These counts move charge from anions to cations, so they compare only between sites with like neighbours, and to about 0.03 electron. A positive imbalance makes Vzz more positive, but uneven p orbitals, which aren't counted, often outweigh it.", "The gradient at Ir is less sure than the known error says.", "At Sr, Zr and Ti, a coarser mesh of k-points may change the gradient by up to a quarter, or by 0.04 × 10²¹ V/m² where it is small."]}, "run_times": {"this_property": ["r²SCAN single point with electric field gradients (5 atoms, 4,000 k-points): 70 s on 4 vCPUs (Intel Xeon).", "r²SCAN single point with electric field gradients on a coarser k-mesh as a check (5 atoms, 1,600 k-points): 19 s on 4 vCPUs (Intel Xeon).", "r²SCAN single point (5 atoms, 864 k-points): 19 s on 4 vCPUs (Intel Xeon).", "Together these used 7.2 vCPU-minutes."]}}